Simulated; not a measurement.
{"formula": "Sc2Ni3Si", "space_group": "R-3m", "property": "electric field gradients and quadrupole couplings", "method": {"name": "r²SCAN", "program": "our DFT code", "known_error": "In our tests on 74 crystals, 83 quadrupole couplings of various elements lay typically 10% from the measured ones, and within 25% four times in five, though small ones can be far off."}, "notes": ["The gradients are for atoms at rest. Vzz is the tensor's principal value of largest size. A coupling is the size of eQVzz/h, for the isotope's tabulated quadrupole moment Q (Stone, IAEA, INDC(NDS)-0833, 2021).", "The gradient at Ni is less sure than the known error says. In our repeats of gradients over 0.3 × 10²¹ V/m² that passed our other checks, our DFT code's and VASP's sizes differed by over a quarter at 17 of 48 sites of Ni and 12 of 44 of Ir, against 4% of all others."], "caution": "Some of these results are doubtful; see the notes after them.", "structure": {"cell": {"a": 4.957, "c": 11.525}, "sites": [["Sc", "6c", 0, 0, 0.3752], ["Ni", "9d", 0.5, 0, 0.5], ["Si", "3a", 0, 0, 0]], "relaxed_in": "r²SCAN", "starting_structure": "a calculated one from the Alexandria database"}, "values": {"sites": {"Sc": {"Vzz_1e21_V_per_m2": -0.21, "asymmetry": 0.0, "Vzz_axis": "along c (towards a neighbouring Sc)", "isotope": "45Sc", "quadrupole_coupling_size_MHz": 1.14, "highest_NQR_line_MHz": 0.245}, "Ni": {"Vzz_1e21_V_per_m2": -1.26, "asymmetry": 0.69, "isotope": "61Ni", "quadrupole_coupling_size_MHz": 4.92, "highest_NQR_line_MHz": 2.64}, "Si": {"Vzz_1e21_V_per_m2": -0.12, "asymmetry": 0.0}}}, "ground_state": {"method": "r²SCAN", "program": "our DFT code", "energy_above_hull_meV_per_atom": 23, "magnetic_order": "none"}, "notes_on_the_results": {"notes": ["At Sc, a coarser mesh of k-points changes the gradient by 7%.", "At Ni and Si, a coarser mesh of k-points may change the gradient by up to a quarter, or by 0.04 × 10²¹ V/m² where it is small.", "The remaining notes are on the crystal's structure and ground state.", "The crystal lies 23 meV per atom above another structure of this formula, one built by analogy with a form of Sc₂Fe₃Si, in space group P6_3/mmc."]}, "run_times": {"this_property": ["Our DFT code, r²SCAN single point with electric field gradients (6 atoms, 17×17×17 k-mesh): 10 s on 16 vCPUs (AMD EPYC).", "Our DFT code, r²SCAN single point with electric field gradients (6 atoms, 13×13×13 k-mesh): 24 s on 4 vCPUs (Intel Xeon).", "Together these used 4.3 vCPU-minutes."]}}